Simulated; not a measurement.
{"formula": "Ag2In2TeS3", "space_group": "C2", "property": "electronic permittivity and Born charges", "method": {"name": "HSE06 perturbation theory, with the ions held, on the structure from r²SCAN+rVV10", "program": "dft", "known_error": "In our tests of HSE06 on 19 crystals without moments, the electronic permittivity was typically 2% from the measured one, and at worst 35% too low."}, "notes": ["Those differ slightly, which adds to the error of any difference between the runs, and can by itself fail a check.", "The indices and the reflectance, at normal incidence, hold well below the gap and above the vibrations, and the polarisability is by Clausius and Mossotti's relation. A single permittivity is a mean over directions, and the single index and the reflectance follow from the mean electronic permittivity. The principal indices are listed lowest first, and the birefringence is their spread.", "Tensors have x along a and y in the plane of a and b, and a Born tensor is that of the atom at its site's listed position, with a row for each direction of the field. An element's sites are numbered in the structure's order.", "The structure's stability wasn't tested in HSE06.", "The values leave out spin–orbit coupling.", "The remaining notes are on the crystal's structure and ground state.", "r²SCAN+rVV10 puts Cu's and Ag's filled d levels too high, so such a compound's gap is typically 0.6 to 1.1 eV too narrow, and can close."], "caution": "Some of these results are doubtful; see the notes after them.", "values": {"electronic_permittivity": 6.64, "refractive_index": 2.58, "principal_refractive_indices": [2.552, 2.57, 2.609], "birefringence": 0.057, "reflectance_below_the_gap": 0.194, "electronic_polarisability_Å3_per_formula_unit": 32.7, "electronic_permittivity_tensor": [[6.55, 0, 0.1], [0, 6.6, 0], [0.1, 0, 6.77]], "born_charges_e": [{"site": "Ag", "mean": 1.14, "tensor": [[1.05, -0.01, -0.05], [-0.08, 1.17, 0.06], [-0.01, 0.02, 1.2]]}, {"site": "In", "mean": 2.9, "tensor": [[2.97, 0.1, 0.13], [-0.12, 2.82, 0.23], [0.09, -0.29, 2.9]]}, {"site": "Te", "mean": -1.44, "tensor": [[-1.09, 0, -0.21], [0, -1.25, 0], [-0.28, 0, -1.99]]}, {"site": "S1", "mean": -2.22, "tensor": [[-2.85, 0, 0.36], [0, -1.99, 0], [0.49, 0, -1.83]]}, {"site": "S2", "mean": -2.2, "tensor": [[-2.05, 0.53, -0.16], [0.64, -2.37, 0.21], [-0.18, 0.39, -2.2]]}]}, "structure": {"cell": {"a": 13.012, "b": 5.93, "c": 6.091, "beta": 116.75}, "sites": [["Ag", "4c", 0.1423, 0, 0.8636], ["In", "4c", 0.1276, 0.4635, 0.3885], ["Te", "2a", 0, 0.7439, 0], ["S", "2b", 0, 0.2295, 0.5], ["S", "4c", 0.2488, 0.2185, 0.2667]], "relaxed_in": "r²SCAN+rVV10", "starting_structure": "a calculated one, made by putting other elements into a structure from the Materials Project or the Crystallography Open Database and relaxing it with the learned potential PET-OMat"}, "ground_state": {"method": "r²SCAN+rVV10", "program": "dft", "energy_above_hull_meV_per_atom": 43, "magnetic_order": "none"}, "notes_on_the_results": {"notes": ["The field's k-mesh was a little too coarse. So HSE06's response is corrected by two thirds of the change that r²SCAN shows from that mesh to a converged one, since HSE06's electronic permittivity changed by about that share in our tests. Uncorrected, the mean electronic permittivity is 6.52.", "Where the gap without exact exchange is narrow or closed, as it is here, HSE06's electronic permittivity can be far off."]}, "run_times": {"this_property": ["HSE06 single point (8 atoms, 36 k-points): 21 s on 16 vCPUs (Intel Xeon).", "HSE06 DFPT permittivity and Born charges with their ground state (8 atoms, 36 k-points): 18 min on 16 vCPUs (AMD EPYC).", "HSE06 DFPT permittivity and Born charges with their ground state (8 atoms, 147 k-points): 30 min on 32 vCPUs (AMD EPYC).", "r²SCAN DFPT permittivity and Born charges with their ground state, 2 runs (8 atoms): 57 s (36 k-points) and 2.9 min (147 k-points) on 16 vCPUs (AMD EPYC).", "r²SCAN DFPT permittivity and Born charges with their ground state (8 atoms, 200 k-points, further k-points of its own for the field's response): 75 s on 16 vCPUs (AMD EPYC).", "Together these used 22 vCPU-hours."]}}